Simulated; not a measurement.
{"formula": "NaLiNi2F6", "space_group": "R3", "property": "effective masses", "method": {"name": "r²SCAN+U without spin–orbit coupling or phonons, as the bare bands' conductivity masses, averaged over each edge's carriers at 300 K", "program": "The DFT code and BoltzTraP2 26.3.1"}, "notes": ["A carrier's mass is the harmonic mean over directions.", "The distance to the next band is the least at one k-point, among the states within 0.1 eV of the edge.", "A density-of-states mass is that of one band with both spins which would hold as many carriers.", "The moments are held in their order, which a real crystal may have lost at 300 K. Another order, even of nearly the same energy, can halve or double a heavy mass.", "These masses can depend strongly on the U, and with the same U two codes differed by a quarter in one of our tests. Real carriers in such a crystal may hop as small polarons, which are left out.", "Coordinates of k are in the reciprocal axes of the conventional cell.", "The remaining notes are on the crystal's structure and ground state.", "In our tests on five chlorides and bromides, the gap in r²SCAN with a U was up to 1.5 eV too narrow. We have tested no fluoride, whose gap may be several eV too narrow.", "r²SCAN+U can choose the wrong magnetic order, or give one to a crystal that really has none."], "caution": "Some of these results are doubtful; see the notes after them.", "structure": {"cell": {"a": 5.233, "c": 13.82}, "sites": [["Na", "3a", 0, 0, 0], ["Li", "3a", 0, 0, 0.487], ["Ni", "3a", 0, 0, 0.2837], ["Ni", "3a", 0, 0, 0.788], ["F", "9b", 0.0078, 0.3658, 0.5407], ["F", "9b", 0.0184, 0.6136, 0.0456]], "relaxed_in": "r²SCAN+U (U = 2.4 eV on Ni)", "starting_structure": "a calculated one from the Alexandria database"}, "values": {"electron_mass_mₑ": 6.9, "electron_masses_by_direction_mₑ": {"in the ab plane": 8.3, "along c": 5.1}, "electron_density_of_states_mass_mₑ": 7.7, "effective_density_of_conduction_states_at_300_K_per_cm3": 5.3e+20, "conduction_bottom_at": "zone-boundary point k = (0, 0.5, 1)", "distance_to_the_next_conduction_band_of_its_spin_eV": 0.09, "distance_to_the_conduction_bottom_of_the_other_spin_eV": 0.09, "hole_mass_mₑ": 13, "hole_masses_by_direction_mₑ": {"in the ab plane": 18, "along c": 8.6}, "hole_density_of_states_mass_mₑ": 23, "effective_density_of_valence_states_at_300_K_per_cm3": 2.8e+21, "valence_top_at": "zone-boundary point k = (0, 0.5, 1)", "distance_to_the_next_valence_band_of_its_spin_eV": 0.0, "distance_to_the_valence_top_of_the_other_spin_eV": 0.01}, "ground_state": {"method": "r²SCAN+U", "program": "dft", "energy_above_hull_meV_per_atom": 28, "magnetic_order": "ferrimagnetic"}, "notes_on_the_results": {"notes": ["The remaining notes are on the crystal's structure and ground state.", "Its opposed Ni moments are equal, as in an antiferromagnet, and it counts as ferrimagnetic only because no symmetry relates their sites."], "on_the_method": {"known_error": "We have no test on magnets or on bands as narrow as its electrons' and holes', whose masses depend strongly on the functional and the U, and whose real carriers often hop as small polarons."}}, "run_times": {"this_property": ["r²SCAN+U single point with band energies, 5 runs (10 atoms, 7×7×7 k-mesh, spin-polarised): from 15 s (bands at 78 k-points) to 30 s (bands at 294 k-points) on 16 vCPUs, summing to 1.8 min.", "BoltzTraP2, band interpolation and Boltzmann transport (10 atoms, 10 bands, 455 irreducible k-points): 13 s on 4 vCPUs (AMD EPYC).", "Together these used 29 vCPU-minutes."]}}